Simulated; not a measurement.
{"formula": "MgScAlO4", "space_group": "R3m", "property": "piezoelectric response", "method": {"name": "r²SCAN, from the Berry phases and stresses of strained cells, the Born charges and the vibrations at Γ, at 0 K", "program": "dft", "known_error": "In our tests of r²SCAN on three crystals like wurtzite, d₃₃ was 2 to 20% from the measured one, and a soft crystal's coefficients, or those whose electrons' and atoms' parts largely cancel, can be much further off."}, "notes": ["The coefficients are the independent ones of one domain, in Voigt's notation, with x along a and y in the plane of a and b. e is for a held strain, and d for a free crystal. Both change sign in the inverted crystal.", "The remaining notes are on the crystal's structure and ground state.", "The gap in r²SCAN is typically 20 to 30% too narrow, by our tests."], "structure": {"cell": {"a": 3.241, "c": 24.816}, "sites": [["Mg", "3a", 0, 0, 0], ["Sc", "3a", 0, 0, 0.2125], ["Al", "3a", 0, 0, 0.4301], ["O", "3a", 0, 0, 0.0959], ["O", "3a", 0, 0, 0.355], ["O", "3a", 0, 0, 0.5046], ["O", "3a", 0, 0, 0.9203]], "relaxed_in": "r²SCAN", "starting_structure": "a calculated one from the Materials Project"}, "values": {"largest_longitudinal_e_C_per_m2": 0.79, "largest_longitudinal_d_pC_per_N": 4.4, "largest_shear_d_pC_per_N": 6.6, "size_of_hydrostatic_d_pC_per_N": 0.6, "largest_longitudinal_g_mV_m_per_N": 42.6, "largest_thickness_coupling_k2_percent": 2.2, "largest_shear_thickness_coupling_k2_percent": 3.5, "largest_clamped_film_e31f_C_per_m2": 0.62, "largest_harvesting_figure_GPa": 3.8, "e_C_per_m2": {"e15": 0.29, "e22": 0.35, "e31": 0.27, "e33": -0.79}, "d_pC_per_N": {"d15": 3.1, "d22": 2.1, "d31": 1.9, "d33": -4.4}, "elastic_constants_GPa": {"C11": 291, "C12": 135, "C13": 122, "C33": 283, "C44": 83.2, "C14": -8.8}}, "ground_state": {"method": "r²SCAN", "program": "dft", "energy_above_hull_meV_per_atom": 54, "magnetic_order": "none"}, "notes_on_the_results": {"notes": ["The longitudinal e is largest in size along c, at −0.79 C/m². Of that, +0.11 comes from the electrons with the atoms held, and −0.90 from the atoms' shifts, to which the vibration at 242 cm⁻¹ (48% O and 38% Sc, by kinetic energy) gives −0.65.", "A plate's most nearly longitudinal thickness vibration has a coupling k² of up to 2.2%, with the plate's normal along c. Along it, the static permittivity with the cell held is 11.2, and the stiffness against stretching is 283 GPa. A shear thickness vibration's k² is up to 3.5%, with the normal along (x, y, z) = (0.00, 0.57, 0.82). Its motion is along (x, y, z) = (0.00, 0.81, −0.59), with an e of 0.56 C/m² in size and a stiffness at zero field of 85.5 GPa. The static permittivity along that normal is 11.6.", "In a film that its substrate holds in the plane, the transverse coefficient e₃₁,f, which is the charge on its faces for a stretch in the plane, is up to 0.62 C/m² in size, with the film's normal along (x, y, z) = (0.00, −0.12, 0.99). With that normal, e₃₁,f is +0.62 C/m² for a stretch along (x, y, z) = (1.00, 0.00, 0.00), against +0.53 for one across that. Of the +0.62, −0.08 comes from the electrons with the atoms held, and +0.70 from the atoms' shifts. The harvesting figure e₃₁,f²/ε is up to 3.8 GPa, with the normal along (x, y, z) = (0.00, −0.11, 0.99), where the film's relative permittivity is 11.4.", "In size, the largest longitudinal d is 4.4 pC/N, along c. The largest voltage coefficient g of a plate with electrodes on its faces, which is d over the free crystal's permittivity, both along its normal, is 42.6 mV m/N, along c. The largest shear coefficient of any cut is 6.6 pC/N in size, with the field along (x, y, z) = (0.00, 0.58, 0.82), and the shear in a plane that contains the field. The hydrostatic coefficient, which is the polarisation that an equal pressure on all sides gives, is 0.6 pC/N in size. For a field along the polar axis, in whichever sense gives the larger result, the least of the three principal strain coefficients is −1.9 pC/N."]}, "run_times": {"this_property": ["r²SCAN DFPT Γ-point phonons, permittivity and Born charges with their ground state (7 atoms, 121 k-points, further k-points of its own for the field's response): 21 s on 4 vCPUs (Intel Xeon 6975P-C).", "r²SCAN single point with Berry-phase polarisation, 5 runs (7 atoms, 8×8×8 k-mesh): 12 to 40 s each on 4 vCPUs (Intel Xeon), summing to 2.0 min.", "Together these used 9.5 vCPU-minutes."]}}